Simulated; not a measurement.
{"formula": "SnO2", "space_group": "P4_2/mnm", "property": "point defect", "of": {"defect": "Fe on Sn's site"}, "method": {"name": "r²SCAN supercell at one k-point, searched from several starting structures in PBEsol, corrected for its size, and set against HSE06's band edges", "program": "VASP 6.6.1, with our DFT code for the band edges and the permittivity, and pydefect 0.10.1 for the correction", "known_error": "Twenty-nine levels of Ti to Cu, nearly all in tetrahedral semiconductors, were 0.2 eV from measured ones on average, but both in gaps of over 3.5 eV were 0.8 too high; formation energies were 0.5 eV off for Schottky and Frenkel pairs, nearly all in halides, and a like calculation of neutral oxygen vacancies was 0.8 eV off. This method failed a later check on 3d metals on a host atom's site, though it would have passed without the cases in Ge. It missed 8 of 35 measured levels, and we allowed at most a fifth. With each missed one put at a band edge, it was off by 19% of the gap on average, and a guess of mid-gap by 23%. That leaves out 10 more, which it hadn't been run for. Of the 19 in hosts other than Ge it missed 1, and was off by 10%, against that guess's 24%."}, "notes": ["Charges from +2 to −4 were calculated, in a supercell of 72 atoms whose images lie 9.5 Å apart. There, at one mean-value k-point, away from Γ, VASP relaxed 39 defect structures with PBEsol, and then, with r²SCAN, the best at each charge that the defect held. A relaxation stops, often at its first step in the second functional, once it is predicted to gain under 4 meV more in the first or 8 meV in the second, and that gain is counted. One that runs out of steps may have up to 50 meV left. The size correction (after Kumagai and Oba) uses a static permittivity of 9.6 to 11.9 by axis.", "Only the nearest neighbours are listed, so longer bonds may be left out.", "The remaining notes are on the crystal's structure and ground state.", "The gap of an oxide of Zn, Cd, In or tetravalent Sn in r²SCAN is often half the real one."], "caution": "Some of these results are doubtful; see the notes after them.", "structure": {"cell": {"a": 4.76, "c": 3.201}, "sites": [["Sn", "2a", 0, 0, 0], ["O", "4f", 0.3059, 0.3059, 0]], "relaxed_in": "r²SCAN", "starting_structure": "a measured one from the Crystallography Open Database"}, "values": {"stable_charges": null, "transition_levels": null, "formation_energy_with_fermi_level_at_valence_band_top_eV": null, "formation_energy_with_fermi_level_in_mid_gap_eV": null}, "ground_state": {"method": "r²SCAN", "program": "our DFT code", "energy_above_hull_meV_per_atom": 0, "magnetic_order": "none"}, "notes_on_the_results": {"notes": ["The band edges are HSE06's, by our DFT code, 2.8 eV apart. Aligned by the mean electrostatic potential, HSE06's valence-band top lies 0.90 eV below r²SCAN's, and its conduction-band bottom 0.15 eV above r²SCAN's, whose gap is 1.80 eV with the supercell's settings. These values leave out spin–orbit coupling, which hardly changes the ground state's gap. Unless it is said below, a deep level stays put while those edges move, so its depth changes by that edge's shift.", "The defect's levels aren't settled, since at a charge of −2 a run didn't finish or didn't settle.", "The study goes on without counting those runs of the defect, so none of the numbers below is settled. That leaves no calculated state at a charge of −2, though one there may be stable. It may lie far lower, so any formation energy below may be far too high, and any charge beyond those that were calculated is a guess. As the Fermi level rises through the gap, the defect's charge goes from +1 to 0, then −1. (+1/0) lies 1.29 eV above the valence-band top and 1.55 eV below the conduction-band bottom. (0/−1) lies 1.63 eV above the valence-band top and 1.21 eV below the conduction-band bottom.", "At a charge of −1, with five unpaired electrons and 86% of the atoms' spin on one Fe, it has 6 O at 2.03 Å, where Sn had 6 O at 2.06 Å. At a charge of 0, with two unpaired electrons and 93% of the atoms' spin on one Fe, it has 6 O at 1.93 Å, where Sn had 6 O at 2.06 Å. At a charge of +1, with three unpaired electrons and 89% of the atoms' spin on one Fe, it has 6 O at 1.89 to 1.94 Å, where Sn had 6 O at 2.06 Å.", "Formation energy, not settled: 1.66 eV with the Fermi level in mid-gap (0.37 eV at the valence-band top and 0.45 eV at the conduction-band bottom), under the conditions of growth that favour the defect most, with chemical potentials, counted from the elements at 0 K, of −2.57 eV for Fe and −3.41 eV for Sn, in equilibrium with O₂ gas at 1000 K and 1 bar and solid Fe₂O₃ from the Materials Project.", "At a charge of +1 the defect can capture an electron from the conduction-band bottom, which frees 1.55 eV. Its luminescence isn't settled, since its levels aren't, so these numbers are only for information. The atoms then move, by 1.0 amu^½ Å in mass-weighted distance, and give 0.55 eV to phonons, so the emission peaks at 1.00 eV. Of that relaxation, 0.28 eV is the correction for the cell's size, mostly for the ions' polarisation beyond it. The motion and its forces are only those within the cell. By the forces that set off that motion, the phonons' mean energy is 67 meV, and so the Huang–Rhys factor is 8.2. That makes the band 0.45 eV wide at half its height in the cold, and 0.49 eV at 300 K. The two states' parabolas cross 0.45 eV up, which is the classical barrier to capture without light. Any error in HSE06's gap passes into these energies.", "At a charge of +2 at least one starting structure didn't settle, or rearranged the whole cell, and is left out. Where Fe has a partly filled d or f shell, its levels are less sure, since r²SCAN misplaces such a shell. The spin isn't settled, since with four unpaired electrons the charge of 0 lies only about 0.04 eV higher than with two. At a charge of +2 a state with four unpaired electrons lay lowest in PBEsol, but had some of its charge in a band. So the one that was kept, with no unpaired electrons, may be an excited state, and that charge more stable than it seems.", "No functional gave this defect settled charges or levels, so there are none to compare. The defect wasn't calculated in DD-RSH-CAM.", "Across a series of dopants on Sn's site in this crystal, r²SCAN, HSE06 and DD-RSH-CAM only partly agree on the trend of the levels that all three give as values. Among 12 dopants, 15 pairs of those levels have the same charges and lie at least 5% of the gap apart in some functional, and all three put 10 of these pairs in the same order. That leaves out any level that one of them doesn't settle, on which they may agree less. On whether a dopant can turn positive, negative, both or neither anywhere in the gap, they agree for 8 of the 12 whose stable charges all three give."]}, "run_times": {"this_property": ["Our DFT code, r²SCAN single point (6 atoms, 175 k-points): 2 s on 4 vCPUs (AMD EPYC).", "Our DFT code, HSE06 single point (6 atoms, 175 k-points): 9 s on 16 vCPUs (AMD EPYC).", "Our DFT code, r²SCAN single point with band energies (6 atoms, 250 k-points, bands at 4 k-points): 5 s on 4 vCPUs (AMD EPYC).", "Our DFT code, r²SCAN DFPT Γ-point phonons, permittivity and Born charges with their ground state (6 atoms, 192 k-points, further k-points of its own for the field's response): 4 s on one H100 GPU.", "pydefect, finite-size charge corrections, 38 runs: 2 to 3 s each on 4 vCPUs (AMD EPYC), summing to 1.7 min.", "Its runs, timed or not, include those on the perfect crystal, and any on an element, but not those behind its hull of competing phases."]}}